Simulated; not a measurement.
{"formula": "Li2TiTaIr2Ga2", "space_group": "P-4m2", "property": "plasma frequency and Fermi velocity", "method": {"name": "r²SCAN", "program": "The DFT code and BoltzTraP2 26.3.1", "known_error": "In our tests on 28 metals, its plasma frequencies missed the measured ones by 13% in the median and were mostly too high, most of all in the magnets Fe and FeSn, at 1.7 and 2.6 times the measured."}, "notes": ["BoltzTraP2 interpolated the bands from 180 irreducible k-points. The sums over the Fermi surface are at 300 K, without spin–orbit coupling. The plasma frequency is Drude's, unscreened. All electrons are taken to have one mean free path λ, which isn't calculated. Correlations that make electrons heavier are left out."], "values": {"plasma_frequency_eV": 3.05, "rms_fermi_velocity_1e5_m_per_s": 2.41, "resistivity_times_mean_free_path_1e-16_ohm_m2": 13.8, "lowest_plasma_frequency_eV": 3.0, "highest_plasma_frequency_eV": 3.07, "resistivity_times_mean_free_path_along_best_axis_1e-16_ohm_m2": 13.7, "resistivity_times_mean_free_path_along_worst_axis_1e-16_ohm_m2": 13.9}, "structure": {"cell": {"a": 4.315, "c": 6.086}, "sites": [["Li", "2g", 0, 0.5, 0.2403], ["Ti", "1a", 0, 0, 0], ["Ta", "1c", 0.5, 0.5, 0.5], ["Ir", "2g", 0, 0.5, 0.7468], ["Ga", "1b", 0.5, 0.5, 0], ["Ga", "1d", 0, 0, 0.5]], "relaxed_in": "r²SCAN", "starting_structure": "a calculated one from the Open Quantum Materials Database"}, "ground_state": {"method": "r²SCAN", "program": "dft", "energy_above_hull_meV_per_atom": 0, "magnetic_order": "none"}, "notes_on_the_results": {"notes": ["The plasma frequency is 3.07 eV in the ab plane and 3.00 along c, with a root mean square of 3.05. On their own k-mesh, these sums have 0.87 states per eV and atom at the Fermi level.", "The resistivity times λ is 13.7 × 10⁻¹⁶ Ω m² in the ab plane and 13.9 along c, with a harmonic mean of 13.8."]}, "run_times": {"this_property": ["r²SCAN single point with band energies, 2 runs (8 atoms, 392 k-points): 9 s (bands at 75 k-points) and 10 s (bands at 180 k-points) on 4 vCPUs (AMD EPYC).", "r²SCAN single point with band energies (8 atoms, 392 k-points, bands at 320 k-points): 12 s on 16 vCPUs (Intel Xeon).", "BoltzTraP2, band interpolation and Boltzmann transport, 2 runs (8 atoms, 4 bands): 2 s (75 irreducible k-points) and 3 s (180 irreducible k-points) on 4 vCPUs (Intel Xeon).", "Together these used 4.8 vCPU-minutes."]}}